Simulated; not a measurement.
{"formula": "SrPdZn2Ge", "space_group": "Imm2", "property": "electric field gradients and quadrupole couplings", "method": {"name": "r²SCAN", "program": "our DFT code", "known_error": "In our tests on 74 crystals, 83 quadrupole couplings of various elements lay typically 10% from the measured ones, and within 25% four times in five, though small ones can be far off."}, "notes": ["The gradients are for atoms at rest. Vzz is the tensor's principal value of largest size. A coupling is the size of eQVzz/h, for the isotope's tabulated quadrupole moment Q (Stone, IAEA, INDC(NDS)-0833, 2021). A site's number counts its element's sites in the structure's order.", "The gradient at Pd is what is left of large parts that cancel. In our repeats of gradients over 0.3 × 10²¹ V/m² that passed our other checks, our DFT code's and VASP's sizes differed by over a quarter at 3 of 36 sites of Pd and 12 of 55 of Pt."], "caution": "Some of these results are doubtful; see the notes after them.", "structure": {"cell": {"a": 4.378, "b": 4.478, "c": 10.152}, "sites": [["Sr", "2a", 0, 0, 0], ["Pd", "2b", 0, 0.5, 0.2596], ["Zn", "2a", 0, 0, 0.6273], ["Zn", "2b", 0, 0.5, 0.7498], ["Ge", "2a", 0, 0, 0.3744]], "relaxed_in": "r²SCAN", "starting_structure": "a calculated one from the Alexandria database"}, "values": {"sites": {"Sr": {"Vzz_1e21_V_per_m2": 1.51, "asymmetry": 0.15, "isotope": "87Sr", "quadrupole_coupling_size_MHz": 11.1, "highest_NQR_line_MHz": 1.85}, "Pd": {"Vzz_1e21_V_per_m2": 7.5, "asymmetry": 0.83, "isotope": "105Pd", "quadrupole_coupling_size_MHz": 120, "highest_NQR_line_MHz": 32.6}, "Zn1": {"Vzz_1e21_V_per_m2": 1.49, "asymmetry": 0.17, "Vzz_axis": "along a", "isotope": "67Zn", "quadrupole_coupling_size_MHz": 4.39, "highest_NQR_line_MHz": 1.31}, "Zn2": {"Vzz_1e21_V_per_m2": -1.47, "asymmetry": 0.5, "Vzz_axis": "along a", "isotope": "67Zn", "quadrupole_coupling_size_MHz": 4.33, "highest_NQR_line_MHz": 1.24}, "Ge": {"Vzz_1e21_V_per_m2": 6.07, "asymmetry": 0.26, "isotope": "73Ge", "quadrupole_coupling_size_MHz": 28.8, "highest_NQR_line_MHz": 4.77}}}, "ground_state": {"method": "r²SCAN", "program": "our DFT code", "energy_above_hull_meV_per_atom": 114, "magnetic_order": "none"}, "notes_on_the_results": {"notes": ["At Sr, Pd and Ge, a coarser mesh of k-points may change the gradient by up to a quarter, or by 0.04 × 10²¹ V/m² where it is small.", "Where the asymmetry is near 1, Vzz's sign and axis say little."]}, "run_times": {"this_property": ["Our DFT code, r²SCAN single point with electric field gradients (5 atoms, 3,840 k-points): 22 s on 16 vCPUs (AMD EPYC).", "Our DFT code, r²SCAN single point with electric field gradients (5 atoms, 2,000 k-points): 51 s on 4 vCPUs (AMD EPYC).", "Together these used 9.3 vCPU-minutes."]}}